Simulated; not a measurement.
{"formula": "TaV2", "space_group": "Fd-3m", "property": "the elastic constants, and the bulk, shear and Young's moduli", "method": {"name": "small strains, starting from the crystal as relaxed in vdW-DF2", "program": "VASP 6.6.1", "run_in": "vdW-DF2", "as_run": ["VASP strained the relaxed crystal, in vdW-DF2."], "in_general": "The cell is strained slightly along each independent direction, its atoms are relaxed, and the elastic constants are read from the stresses, in the ground state's own method and magnetic order. The moduli are Hill's means for a dense polycrystal at 0 K. They say how a perfect crystal gives at first, and nothing of when it yields or breaks. Our DFT code, VASP or ABINIT gives the forces and stresses, and our own scripts fit the constants to them. Outside our DFT code they also relax the atoms, and they correct VASP's stress for its cutoff."}, "notes": ["VASP strained the relaxed crystal, in vdW-DF2."], "values": {"bulk_modulus_in_GPa": 181, "shear_modulus_in_GPa": 30, "Young's_modulus_in_GPa": 86}, "structure": {"origin_choice": 2, "cell": {"a": 7.241}, "sites": [["Ta", "8a", 0.125, 0.125, 0.125], ["V", "16d", 0.5, 0.5, 0.5]], "relaxed_in": "vdW-DF2", "starting_structure": "a measured one from the Crystallography Open Database"}, "notes_on_the_results": {"notes": ["Elastic constants in GPa (atoms relaxed under strains of about 2%): C₁₁ = 229, C₁₂ = 157, C₄₄ = 27.1.", "A polycrystal, by Hill's mean: bulk modulus 181 GPa, shear modulus 30.3 GPa, Young's modulus 86.1 GPa, Poisson's ratio 0.42."]}, "run_times": {"this_calculation": ["The learned potential PET-OMat, finite-difference Hessian to precondition DFT's relaxation, 2 runs (6 atoms): 7 s each on 4 vCPUs (Intel Xeon).", "VASP, vdW-DF2 relaxation in a fixed cell for the elastic constants, 2 runs (6 atoms, 13×13×13 k-mesh, 2 steps): 6.1 to 7.2 min each on 16 vCPUs (AMD EPYC).", "Together these used 3.6 vCPU-hours."]}}